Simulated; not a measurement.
{"formula": "C16H23N3O6", "space_group": "P1", "property": "band gap", "method": {"name": "HSE06, without phonons or spin–orbit coupling, but for the values that name the coupling", "program": "dft", "known_error": ""}, "notes": ["Coordinates of k are in the reciprocal axes of the conventional cell."], "values": {"band_gap_eV": 3.61, "gap_type": "direct", "valence_top_at": "zone-boundary point k = (0.5, 0, 0)", "conduction_bottom_at": "zone-boundary point k = (0.5, 0, 0)", "least_direct_gap_eV": 3.61, "band_gap_with_spin_orbit_eV": 3.61}, "structure": {"cell": {"a": 5.256, "b": 5.589, "c": 14.415, "alpha": 80.32, "beta": 84.22, "gamma": 74.77}, "sites": [["C", "1a", 0, 0, 0], ["C", "1a", 0.0133, 0.089, 0.3226], ["C", "1a", 0.1217, 0.5935, 0.8989], ["C", "1a", 0.1331, 0.7799, 0.4635], ["C", "1a", 0.1833, 0.2249, 0.2527], ["C", "1a", 0.2211, 0.7993, 0.0199], ["C", "1a", 0.281, 0.5962, 0.9704], ["C", "1a", 0.2773, 0.2352, 0.5849], ["C", "1a", 0.3116, 0.4884, 0.6002], ["C", "1a", 0.5497, 0.4418, 0.6595], ["C", "1a", 0.5909, 0.6177, 0.1133], ["C", "1a", 0.7148, 0.7933, 0.8105], ["C", "1a", 0.8013, 0.2738, 0.3724], ["C", "1a", 0.8419, 0.994, 0.9304], ["C", "1a", 0.8955, 0.7925, 0.8789], ["C", "1a", 0.899, 0.9229, 0.2739], ["H", "1a", 0.0578, 0.7781, 0.2468], ["H", "1a", 0.0214, 0.1464, 0.6832], ["H", "1a", 0.0618, 0.3538, 0.1992], ["H", "1a", 0.051, 0.4171, 0.8068], ["H", "1a", 0.1197, 0.2661, 0.537], ["H", "1a", 0.1339, 0.5829, 0.6392], ["H", "1a", 0.2774, 0.3317, 0.2892], ["H", "1a", 0.3346, 0.0914, 0.2171], ["H", "1a", 0.4506, 0.4399, 0.9848], ["H", "1a", 0.4134, 0.8024, 0.6925], ["H", "1a", 0.4613, 0.1266, 0.5545], ["H", "1a", 0.5235, 0.6894, 0.4928], ["H", "1a", 0.532, 0.4425, 0.1373], ["H", "1a", 0.542, 0.9522, 0.8019], ["H", "1a", 0.6749, 0.6699, 0.1706], ["H", "1a", 0.6758, 0.1785, 0.4214], ["H", "1a", 0.6704, 0.1469, 0.9129], ["H", "1a", 0.6779, 0.4051, 0.32], ["H", "1a", 0.7374, 0.595, 0.0539], ["H", "1a", 0.7621, 0.8373, 0.3213], ["H", "1a", 0.7933, 0.0372, 0.2137], ["H", "1a", 0.8895, 0.3827, 0.4101], ["H", "1a", 0.9631, 0.1577, 0.0384], ["O", "1a", 0.1899, 0.3978, 0.8511], ["O", "1a", 0.2072, 0.9335, 0.3893], ["O", "1a", 0.2161, 0.0986, 0.6729], ["O", "1a", 0.3677, 0.8188, 0.089], ["O", "1a", 0.7124, 0.2365, 0.6675], ["O", "1a", 0.9084, 0.7567, 0.4845], ["N", "1a", 0.3461, 0.6506, 0.5125], ["N", "1a", 0.5589, 0.6349, 0.7017], ["N", "1a", 0.7521, 0.6111, 0.7619]], "relaxed_in": "r²SCAN+rVV10", "starting_structure": "a measured one from the Crystallography Open Database"}, "ground_state": {"method": "r²SCAN+rVV10", "program": "dft", "energy_above_hull_meV_per_atom": 189, "band_gap_eV": 2.85, "magnetic_order": "none"}, "notes_on_the_results": {"notes": ["The valence bands are as high at the zone-boundary point k = (0.5, 0, 0.5), to within 0.01 eV.", "Spin–orbit coupling doesn't change the gap in r²SCAN on this structure, and so is taken not to change HSE06's.", "The remaining notes are on the crystal's structure and ground state.", "Its volume ends 5% smaller than in the measured structure from which it began. The calculation leaves out thermal and zero-point expansion."]}, "run_times": {"this_property": ["HSE06 single point with band energies (48 atoms, 32 k-points, bands at 4 k-points): 33 s on 32 vCPUs (AMD EPYC).", "r²SCAN single point, 2 runs (48 atoms): 10 s (32 k-points) and 23 s (112 k-points) on 16 vCPUs (AMD EPYC).", "r²SCAN single point with band energies, 2 runs (48 atoms, 32 k-points): 16 s (bands at 31 k-points) and 24 s (bands at 104 k-points) on 16 vCPUs (AMD EPYC).", "r²SCAN+SOC single point with band energies (48 atoms, 32 k-points, with a search for the band edges over many further k-points): 1.9 min on 16 vCPUs (AMD EPYC).", "Together these used 68 vCPU-minutes.", "Of these, the runs added for a study of the band edges with spin–orbit coupling (methods run: r²SCAN, r²SCAN+SOC) used 50 vCPU-minutes.", "A calculation may also rest on runs that weren't added for it."]}}